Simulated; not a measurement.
{"formula": "MgInGaS4", "space_group": "I-4", "property": "orbital make-up of the electronic states", "method": {"name": "r²SCAN, with Löwdin's projections of the states", "program": "our DFT code", "known_error": "In our tests on 61 crystals, our DFT code and VASP agreed within 0.05 eV on a centre and 1 point on a share nine times in ten, but another choice of orbitals often changes a share by 10 to 60% of itself, and typically moves a centre by 0.1 eV, or by 0.3 for an early metal's d and 0.7 for a metal's p."}, "notes": ["Our DFT code projects the states on free atoms' orbitals, made orthogonal by Löwdin's method, and our own script averages over energy, so counts and shares are approximate.", "A shell's centre is the mean energy of the middle 80% of its filled states, over all its element's atoms, and its marks are the means around their 10% and 90% points. Its count includes its share of the bonds, so a formally empty shell has one too.", "Energies are from the valence-band top, and states are counted down to −17 eV. A shell may have gaps between its marks, so its centre is a mean and needn't be a level. Weight in a distant band can pull a mark far out, and the centre too.", "The shares of the highest filled and the lowest empty state are means over any states that are degenerate with them. Those within 0.3 eV can differ, since a flatter band nearby can outweigh that state.", "The rest of the states lies in shells that aren't named, such as most elements' outer s, or in no orbital, as between the atoms. Most metals' empty p shells aren't projected on, so their neighbours' counts and shares take in part of that weight.", "These states are calculated without spin–orbit coupling, which would split In 5p.", "The remaining notes are on the crystal's structure and ground state.", "The gap in r²SCAN is typically 20 to 30% too narrow, by our tests."], "values": {"filled_shells": {"In 5s": {"electrons_per_atom": 0.9, "centre_eV": -5.85, "lower_mark_eV": -12.3, "upper_mark_eV": -3.5}, "In 5p": {"electrons_per_atom": 1.5, "centre_eV": null, "lower_mark_eV": null, "upper_mark_eV": -1.2}, "Ga 4s": {"electrons_per_atom": 0.9, "centre_eV": -7.17, "lower_mark_eV": -12.6, "upper_mark_eV": -4.4}, "Ga 4p": {"electrons_per_atom": 1.7, "centre_eV": null, "lower_mark_eV": null, "upper_mark_eV": -1.7}, "S 3p": {"electrons_per_atom": 4.8, "centre_eV": -1.81, "lower_mark_eV": -4.4, "upper_mark_eV": -0.4}}, "shares_within_0.3_eV_of_the_valence_band_top_percent": {"S 3p": 95, "In 5p": 1, "Ga 4p": 1, "the rest": 3}, "shares_within_0.3_eV_of_the_conduction_band_bottom_percent": {"S 3p": 27, "In 5s": 25, "Ga 4s": 12, "In 5p": 1, "the rest": 34}, "shares_of_the_highest_filled_state_percent": {"S 3p": 96, "Ga 4p": 1, "the rest": 3}, "shares_of_the_lowest_empty_state_percent": {"In 5s": 25, "S 3p": 23, "Ga 4s": 13, "the rest": 39}}, "structure": {"cell": {"a": 5.486, "c": 10.979}, "sites": [["Mg", "2a", 0, 0, 0], ["In", "2c", 0, 0.5, 0.25], ["Ga", "2b", 0, 0, 0.5], ["S", "8g", 0.2222, 0.251, 0.6242]], "relaxed_in": "r²SCAN", "starting_structure": "a calculated one, made by putting other elements into a structure from the Materials Project or the Crystallography Open Database and relaxing it with the learned potential PET-OMat"}, "ground_state": {"method": "r²SCAN", "program": "our DFT code", "energy_above_hull_meV_per_atom": 28, "magnetic_order": "none"}, "notes_on_the_results": {"notes": ["Part of In 5p lies far down, among the s bands, which pull its lower mark down to −12.1 eV, and can pull its centre too, which comes out at −5.08 eV, so neither is given as a value.", "Part of Ga 4p lies far down, among the s bands, which pull its lower mark down to −11.9 eV, and can pull its centre too, which comes out at −5.65 eV, so neither is given as a value."]}, "run_times": {"this_property": ["Our DFT code, r²SCAN single point with density of states (7 atoms, 5×5×5 k-mesh, 12×12×12 k-mesh for the density of states): 17 s on 16 vCPUs (AMD EPYC)."]}}